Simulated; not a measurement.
{"formula": "CsNiBr3", "space_group": "P6_3/mmc", "property": "lattice thermal conductivity", "of": {"temperature_K": 300}, "method": {"name": "the phonons' Boltzmann equation with three-phonon, four-phonon and isotope scattering but none by spins, and wave-like tunnelling between branches, on forces from r²SCAN+U+rVV10", "program": "The DFT code, phono3py 4.13 and FourPhonon 1.3, with our own scripts for the force constants", "known_error": "In our test of r²SCAN near 300 K on 7 crystals with such strongly damped phonons, it was typically a factor of 1.4 from the measured value, and mostly too low. None of those was a metal or a magnet, or held hydrogen."}, "notes": ["The conductivity is a mean over directions, for the perfect lattice as it is at 0 K, whether or not that survives to this temperature.", "The force constants were fitted to the forces in 34 randomly displaced supercells, with Born charges found by perturbation theory with PBEsol+U, on the crystal as relaxed in that, with a U of 6.2 eV on Ni.", "The strongest bonds set the cubic forces' share, which says little of a loosely held atom.", "The carriers' medians are weighted by the heat that each mode carries, and that of the free path needn't be the product of the other two. These medians follow whichever modes still carry the heat, so more scattering can raise them.", "The carriers' speed along a direction is only its part that way, and the figures that name no direction are of the mean.", "Branches are counted from the lowest at each wavevector.", "The phonons' mesh has 891 wavevectors, and a listed mode's share of the heat is that of all its equivalent wavevectors together. The modes nearest Γ also stand for the longer waves that the mesh misses, so their shares, and those of the lowest frequencies, depend on the mesh. The four-phonon rates are sampled at random, so the lifetime and share of a mode that is scattered mostly that way can be far off.", "Tunnelling between branches is in the conductivity, and is left out of the shares of the heat and of the medians.", "The heat capacity and the diffusivity too are the vibrations' alone.", "Wavevectors q are in the reciprocal axes of the conventional cell.", "The remaining notes are on the crystal's structure and ground state.", "In our tests on five chlorides and bromides, the gap in r²SCAN with a U was up to 1.5 eV too narrow.", "r²SCAN+U+rVV10 can choose the wrong magnetic order, or give one to a crystal that really has none."], "caution": "Some of these results are doubtful; see the notes after them.", "structure": {"cell": {"a": 7.453, "c": 6.225}, "sites": [["Cs", "2c", "1/3", "2/3", 0.25], ["Ni", "2a", 0, 0, 0], ["Br", "6h", 0.842, 0.684, 0.25]], "relaxed_in": "r²SCAN+U+rVV10 (U = 2.4 eV on Ni)", "starting_structure": "a measured one from the Crystallography Open Database"}, "values": {"conductivity_W_per_m_K": 1.1, "conductivity_by_axis_W_per_m_K": {"a": 0.59, "b": 0.59, "c": 2.2}, "isotopically_pure_conductivity_W_per_m_K": 1.1, "conductivity_in_100_nm_grains_W_per_m_K": 0.99, "conductivity_by_axis_within_one_100_nm_grain_W_per_m_K": {"a": 0.49, "b": 0.49, "c": 2.0}, "frequency_below_which_heat_is_carried_in_100_nm_grains_cm-1": {"50%": 52, "90%": 156}, "percent_of_heat_by_the_lowest_three_branches_in_100_nm_grains": 46, "lattice_thermal_diffusivity_mm2_per_s": 0.82, "isochoric_heat_capacity_MJ_per_m3_K": 1.35, "heat_carriers": {"median_free_path_nm": 7.0, "median_speed_km_per_s": 1.5, "median_lifetime_ps": 4.0, "percent_of_heat_capacity_that_carries_half_the_heat": 4.2}, "heat_carriers_along_the_best_direction": {"median_speed_km_per_s": 1.5, "median_lifetime_ps": 2.7, "percent_of_heat_capacity_that_carries_half_the_heat": 4.2}, "heat_carriers_along_the_worst_direction": {"median_speed_km_per_s": 1.1, "median_lifetime_ps": 7.9, "percent_of_heat_capacity_that_carries_half_the_heat": 0.54}, "frequency_below_which_heat_is_carried_cm-1": {"50%": 43, "90%": 122}, "percent_of_heat_by_frequency_cm-1": {"0 to 20": 20, "20 to 40": 28, "40 to 60": 13, "60 to 80": 11, "80 to 100": 10, "100 to 120": 7, "120 to 140": 1, "140 to 160": 1, "160 to 180": 6, "over 180": 2}, "percent_of_heat_by_branch": {"1": 15, "2": 18, "3": 17, "4": 1, "5": 2, "6": 4, "7 to 30": 43}, "modes_that_carry_the_most_heat": [{"branch": 3, "at": "q = (1/9, 0, 0)", "equivalent_wavevectors": 6, "frequency_cm-1": 16, "speed_km_per_s": 2.7, "lifetime_ps": 29, "percent_of_heat": 3.5}, {"branch": 3, "at": "q = (1/9, 0, 1/11)", "equivalent_wavevectors": 12, "frequency_cm-1": 19, "speed_km_per_s": 2.6, "lifetime_ps": 13, "percent_of_heat": 2.6}, {"branch": 2, "at": "q = (1/9, 0, 1/11)", "equivalent_wavevectors": 12, "frequency_cm-1": 14, "speed_km_per_s": 1.9, "lifetime_ps": 24, "percent_of_heat": 2.3}, {"branch": 2, "at": "q = (1/9, 0, 0)", "equivalent_wavevectors": 6, "frequency_cm-1": 9, "speed_km_per_s": 1.5, "lifetime_ps": 44, "percent_of_heat": 1.8}, {"branch": 2, "at": "q = (1/9, 1/9, 1/11)", "equivalent_wavevectors": 12, "frequency_cm-1": 18, "speed_km_per_s": 2.2, "lifetime_ps": 13, "percent_of_heat": 1.5}, {"branch": 3, "at": "q = (1/9, 0, 2/11)", "equivalent_wavevectors": 12, "frequency_cm-1": 32, "speed_km_per_s": 2.6, "lifetime_ps": 9.2, "percent_of_heat": 1.4}, {"branch": 3, "at": "q = (0, 0, 1/11)", "equivalent_wavevectors": 2, "frequency_cm-1": 16, "speed_km_per_s": 3.3, "lifetime_ps": 25, "percent_of_heat": 1.4}, {"branch": 1, "at": "q = (1/9, 0, 1/11)", "equivalent_wavevectors": 12, "frequency_cm-1": 11, "speed_km_per_s": 1.4, "lifetime_ps": 22, "percent_of_heat": 1.3}], "heat_capacity_weighted_anharmonic_linewidth_percent_of_frequency": 4.0, "cubic_forces_at_classical_thermal_displacements_percent_of_harmonic": 25, "four_phonon_percent_of_heat_carrying_phonons_scattering": 19, "tunnelling_percent_of_conductivity": 9}, "ground_state": {"method": "r²SCAN+U+rVV10", "program": "dft", "energy_above_hull_meV_per_atom": 0, "magnetic_order": "antiferromagnetic"}, "notes_on_the_results": {"notes": ["The forces are those of the antiferromagnetic state that was calculated, at 0 K. Its spins then have less symmetry than the crystal, so the fit averages the force constants over their domains, and misses the harmonic forces by 0.6%. Heat that the spins carry is left out, and so is their scattering of phonons. That scattering would lower the lattice's part, above all where the spins are disordered. In our test at 300 K, MnF₂, MnO and MnTe, and NiO and Fe₂O₃ with a U, came out at 0.7 to 1.4 times their measured conductivities, but Cr₂O₃ at 3.4 times.", "The conductivity would be 26% higher without four-phonon scattering, and unchanged in the relaxation-time approximation.", "Our own correction for the longest sound waves, which phono3py's mesh samples poorly, gives 6% of the conductivity.", "The grains' walls are taken to scatter every phonon. The conductivity in grains includes 0.10 W/(m K) of tunnelling, which was calculated again with the walls' scattering added to the modes' widths. The values by axis within one grain include tunnelling.", "Tunnelling isn't calculated again for the mean values without four-phonon scattering and with one isotope of each element, but is held at 0.10 W/(m K).", "By the fitted force constants, the lowest optical mode at Γ is 43 cm⁻¹, moving the atoms mostly along c, with 100% of its kinetic energy on Cs; and the lowest mode of the waves that double the cell, at M, is 22 cm⁻¹, moving the atoms mostly along c, with 75% of its kinetic energy on Br and 19% on Ni. Under 40 cm⁻¹ the fit can be off by tens of cm⁻¹, and can hide a weak instability. A mode can be low because its atoms are heavy, so these shares needn't show which atom is held most loosely.", "At 300 K its phonons are strongly damped. Heat then also shifts their frequencies, which is left out, and can change the value by a third or more.", "A separate calculation of its harmonic spectrum, by frozen waves, found no imaginary mode at its own wavevectors."]}, "run_times": {"this_property": ["Drawing of randomly displaced supercells: 1 s on 4 vCPUs (AMD EPYC).", "r²SCAN+U+rVV10 single point, 38 runs (spin-polarised): from 16 s (60 atoms, 2 k-points) to 1.7 min (100 atoms, 6 k-points) on 16 vCPUs (AMD EPYC), summing to 25 min.", "PBEsol+U single point (20 atoms, 18 k-points, spin-polarised): 17 s on 4 vCPUs (AMD EPYC).", "PBEsol+U single point (20 atoms, 90 k-points, spin-polarised): 20 s on 16 vCPUs (AMD EPYC).", "PBEsol+U relaxation (20 atoms, 18 k-points, spin-polarised, 4 steps): 9 s on 16 vCPUs (AMD EPYC).", "PBEsol+U single point with band energies, 2 runs (20 atoms, 90 k-points, spin-polarised): 21 s (bands at 25 k-points) and 31 s (bands at 48 k-points) on 16 vCPUs (AMD EPYC).", "PBEsol+U DFPT permittivity and Born charges with their ground state (20 atoms, 36 k-points, 144-point k-mesh for the field's response in a reduced basis, spin-polarised): 5.3 min on 16 vCPUs (AMD EPYC).", "phono3py and FourPhonon, phonon Boltzmann transport with three-phonon scattering and randomly sampled four-phonon processes, after a fit of force constants to given forces (10 atoms, 891 three-phonon q-points): 5.1 min on 16 vCPUs (AMD EPYC).", "Together these used 9.7 vCPU-hours."]}}